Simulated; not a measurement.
{"formula": "YScCu2Ge2", "space_group": "P-3m1", "property": "band gap", "method": {"name": "HSE06, without phonons or spin–orbit coupling", "program": "dft", "known_error": "In our tests HSE06 closed several narrow gaps, of up to 0.3 eV, and an optical one of 0.75 eV. A zero can also be false where the real crystal has a lower symmetry."}, "values": {"band_gap_eV": 0.0}, "structure": {"cell": {"a": 4.156, "c": 7.098}, "sites": [["Y", "1a", 0, 0, 0], ["Sc", "1b", 0, 0, 0.5], ["Cu", "2d", "1/3", "2/3", 0.2874], ["Ge", "2d", "1/3", "2/3", 0.7355]], "relaxed_in": "r²SCAN", "starting_structure": "a calculated one from the Alexandria database"}, "ground_state": {"method": "r²SCAN", "program": "dft", "energy_above_hull_meV_per_atom": 20, "band_gap_eV": 0.0, "magnetic_order": "none"}, "run_times": {"this_property": ["HSE06 single point with band energies (6 atoms, 196 k-points, bands at 5 k-points): 68 s on 16 vCPUs (AMD EPYC)."]}}